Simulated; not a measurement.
{"formula": "Ca2CrNbO6", "space_group": "P2_1/c", "property": "infrared spectrum", "method": {"name": "r²SCAN+U (U = 1 eV on Cr), from the harmonic vibrations at Γ and the Born charges, with those charges from Berry phases, and with the electronic permittivity in HSE06", "program": "dft", "known_error": "In our tests of r²SCAN on 200 measured infrared and Raman lines of 41 crystals, half of the frequencies were within 1.6% and nine in ten within 7%, soft ones worst, but no intensity was compared with a measurement; none of those tests was on a magnet."}, "notes": ["In our tests HSE06's electronic permittivity was 5% below the measured one in MnO, and 7 to 25% below PBEsol+U's in four oxides.", "By symmetry, the optical modes are 12Ag + 12Bg, seen in Raman spectra alone; and 17Au + 16Bu, seen in infrared spectra alone.", "The lines are at their harmonic, transverse frequencies. Stability away from Γ wasn't calculated. Intensities are areas, averaged over directions and for a mole of the formula as it's written. A relative one has the largest as 100, and is null where symmetry forbids the line. Brackets give the direction of the field that is absorbed. Only the main shares of the kinetic energy are given. A line with no motion named may still stretch bonds.", "The remaining notes are on the crystal's structure and ground state.", "In our tests on oxides, the gap in r²SCAN with a U missed measured ones by 0.5 eV on average, and was about as often too wide as too narrow.", "r²SCAN+U can choose the wrong magnetic order, or give one to a crystal that really has none."], "caution": "Some of these results are doubtful; see the notes after them.", "values": {"infrared_active_lines": 33, "strongest_line_cm-1": 557, "its_intensity_km_per_mol": 1601, "total_intensity_km_per_mol": 13368, "highest_polar_longitudinal_frequency_cm-1": 790, "lines": [{"frequency_cm-1": 118, "symmetry": "Au (∥ b)", "relative_intensity": 0, "raman_active": false, "kinetic_energy": "Nb 44%, Ca 30%, O 19%"}, {"frequency_cm-1": 132, "symmetry": "Bu (⊥ b)", "relative_intensity": 0, "raman_active": false, "kinetic_energy": "Nb 52%, Ca 32%"}, {"frequency_cm-1": 152, "symmetry": "Au (∥ b)", "relative_intensity": 1, "raman_active": false, "kinetic_energy": "Ca 77%"}, {"frequency_cm-1": 154, "symmetry": "Ag", "relative_intensity": null, "raman_active": true, "kinetic_energy": "O 78%, Ca 22%"}, {"frequency_cm-1": 166, "symmetry": "Bu (⊥ b)", "relative_intensity": 16, "raman_active": false, "kinetic_energy": "Ca 44%, O 38%, Cr 18%"}, {"frequency_cm-1": 171, "symmetry": "Ag", "relative_intensity": null, "raman_active": true, "kinetic_energy": "Ca 92%"}, {"frequency_cm-1": 184, "symmetry": "Bg", "relative_intensity": null, "raman_active": true, "kinetic_energy": "Ca 90%"}, {"frequency_cm-1": 186, "symmetry": "Au (∥ b)", "relative_intensity": 1, "raman_active": false, "kinetic_energy": "Ca 51%, Cr 21%, O 19%"}, {"frequency_cm-1": 195, "symmetry": "Ag", "relative_intensity": null, "raman_active": true, "kinetic_energy": "Ca 90%"}, {"frequency_cm-1": 195, "symmetry": "Bu (⊥ b)", "relative_intensity": 17, "raman_active": false, "kinetic_energy": "Ca 59%, Cr 16%"}, {"frequency_cm-1": 199, "symmetry": "Bg", "relative_intensity": null, "raman_active": true, "kinetic_energy": "O 94%"}, {"frequency_cm-1": 199, "symmetry": "Au (∥ b)", "relative_intensity": 1, "raman_active": false, "kinetic_energy": "Nb 67%, Cr 18%"}, {"frequency_cm-1": 203, "symmetry": "Bg", "relative_intensity": null, "raman_active": true, "kinetic_energy": "O 95%"}, {"frequency_cm-1": 213, "symmetry": "Bu (⊥ b)", "relative_intensity": 19, "raman_active": false, "kinetic_energy": "Ca 58%, O 26%"}, {"frequency_cm-1": 221, "symmetry": "Bg", "relative_intensity": null, "raman_active": true, "kinetic_energy": "Ca 89%"}, {"frequency_cm-1": 221, "symmetry": "Au (∥ b)", "relative_intensity": 24, "raman_active": false, "kinetic_energy": "Ca 63%, O 22%"}, {"frequency_cm-1": 243, "symmetry": "Bg", "relative_intensity": null, "raman_active": true, "kinetic_energy": "Ca 85%"}, {"frequency_cm-1": 255, "symmetry": "Ag", "relative_intensity": null, "raman_active": true, "kinetic_energy": "Ca 77%, O 23%"}, {"frequency_cm-1": 259, "symmetry": "Au (∥ b)", "relative_intensity": 4, "raman_active": false, "kinetic_energy": "Cr 47%, O 36%"}, {"frequency_cm-1": 279, "symmetry": "Au (∥ b)", "relative_intensity": 4, "raman_active": false, "kinetic_energy": "O 76%"}, {"frequency_cm-1": 281, "symmetry": "Bu (⊥ b)", "relative_intensity": 29, "raman_active": false, "kinetic_energy": "O 63%"}, {"frequency_cm-1": 285, "symmetry": "Ag", "relative_intensity": null, "raman_active": true, "kinetic_energy": "O 95%"}, {"frequency_cm-1": 292, "symmetry": "Au (∥ b)", "relative_intensity": 20, "raman_active": false, "kinetic_energy": "O 83%"}, {"frequency_cm-1": 295, "symmetry": "Bu (⊥ b)", "relative_intensity": 78, "raman_active": false, "kinetic_energy": "O 52%, Nb 36%"}, {"frequency_cm-1": 315, "symmetry": "Bu (⊥ b)", "relative_intensity": 79, "raman_active": false, "kinetic_energy": "O 44%, Nb 33%, Cr 16%"}, {"frequency_cm-1": 319, "symmetry": "Au (∥ b)", "relative_intensity": 32, "raman_active": false, "kinetic_energy": "O 62%, Nb 28%"}, {"frequency_cm-1": 324, "symmetry": "Ag", "relative_intensity": null, "raman_active": true, "kinetic_energy": "O 89%"}, {"frequency_cm-1": 331, "symmetry": "Bu (⊥ b)", "relative_intensity": 0, "raman_active": false, "kinetic_energy": "O 55%, Nb 16%, Cr 16%"}, {"frequency_cm-1": 332, "symmetry": "Bu (⊥ b)", "relative_intensity": 25, "raman_active": false, "kinetic_energy": "O 61%, Cr 17%"}, {"frequency_cm-1": 335, "symmetry": "Au (∥ b)", "relative_intensity": 38, "raman_active": false, "kinetic_energy": "O 58%, Cr 19%"}, {"frequency_cm-1": 343, "symmetry": "Au (∥ b)", "relative_intensity": 43, "raman_active": false, "kinetic_energy": "O 54%, Cr 16%, Ca 15%"}, {"frequency_cm-1": 349, "symmetry": "Bg", "relative_intensity": null, "raman_active": true, "kinetic_energy": "O 83%, Ca 17%"}, {"frequency_cm-1": 353, "symmetry": "Ag", "relative_intensity": null, "raman_active": true, "kinetic_energy": "O 97%"}, {"frequency_cm-1": 374, "symmetry": "Bg", "relative_intensity": null, "raman_active": true, "kinetic_energy": "O 95%"}, {"frequency_cm-1": 380, "symmetry": "Au (∥ b)", "relative_intensity": 14, "raman_active": false, "kinetic_energy": "Cr 61%, O 22%", "motion": "stretches Cr–O"}, {"frequency_cm-1": 383, "symmetry": "Bu (⊥ b)", "relative_intensity": 24, "raman_active": false, "kinetic_energy": "O 72%, Cr 24%"}, {"frequency_cm-1": 383, "symmetry": "Bu (⊥ b)", "relative_intensity": 29, "raman_active": false, "kinetic_energy": "Cr 47%, O 41%"}, {"frequency_cm-1": 391, "symmetry": "Bu (⊥ b)", "relative_intensity": 52, "raman_active": false, "kinetic_energy": "Cr 53%, O 28%, Nb 15%"}, {"frequency_cm-1": 447, "symmetry": "Bg", "relative_intensity": null, "raman_active": true, "kinetic_energy": "O 99%"}, {"frequency_cm-1": 448, "symmetry": "Au (∥ b)", "relative_intensity": 4, "raman_active": false, "kinetic_energy": "O 48%, Cr 30%, Nb 17%"}, {"frequency_cm-1": 449, "symmetry": "Ag", "relative_intensity": null, "raman_active": true, "kinetic_energy": "O 100%"}, {"frequency_cm-1": 450, "symmetry": "Bu (⊥ b)", "relative_intensity": 2, "raman_active": false, "kinetic_energy": "O 47%, Cr 27%, Nb 17%"}, {"frequency_cm-1": 455, "symmetry": "Ag", "relative_intensity": null, "raman_active": true, "kinetic_energy": "O 100%"}, {"frequency_cm-1": 481, "symmetry": "Bg", "relative_intensity": null, "raman_active": true, "kinetic_energy": "O 100%"}, {"frequency_cm-1": 508, "symmetry": "Au (∥ b)", "relative_intensity": 0, "raman_active": false, "kinetic_energy": "O 72%, Cr 22%", "motion": "stretches Cr–O"}, {"frequency_cm-1": 527, "symmetry": "Bu (⊥ b)", "relative_intensity": 0, "raman_active": false, "kinetic_energy": "O 96%", "motion": "stretches Nb–O and Cr–O"}, {"frequency_cm-1": 542, "symmetry": "Au (∥ b)", "relative_intensity": 92, "raman_active": false, "kinetic_energy": "O 96%", "motion": "stretches Nb–O and Cr–O"}, {"frequency_cm-1": 546, "symmetry": "Au (∥ b)", "relative_intensity": 0, "raman_active": false, "kinetic_energy": "O 89%", "motion": "stretches Nb–O"}, {"frequency_cm-1": 551, "symmetry": "Au (∥ b)", "relative_intensity": 3, "raman_active": false, "kinetic_energy": "O 91%", "motion": "stretches Nb–O"}, {"frequency_cm-1": 557, "symmetry": "Bu (⊥ b)", "relative_intensity": 100, "raman_active": false, "kinetic_energy": "O 97%", "motion": "stretches Nb–O and Cr–O"}, {"frequency_cm-1": 562, "symmetry": "Bu (⊥ b)", "relative_intensity": 81, "raman_active": false, "kinetic_energy": "O 98%", "motion": "stretches Nb–O and Cr–O"}, {"frequency_cm-1": 598, "symmetry": "Bg", "relative_intensity": null, "raman_active": true, "kinetic_energy": "O 100%", "motion": "stretches Nb–O and Cr–O"}, {"frequency_cm-1": 601, "symmetry": "Ag", "relative_intensity": null, "raman_active": true, "kinetic_energy": "O 100%", "motion": "stretches Nb–O and Cr–O"}, {"frequency_cm-1": 608, "symmetry": "Ag", "relative_intensity": null, "raman_active": true, "kinetic_energy": "O 100%", "motion": "stretches Nb–O and Cr–O"}, {"frequency_cm-1": 747, "symmetry": "Bg", "relative_intensity": null, "raman_active": true, "kinetic_energy": "O 98%", "motion": "stretches Nb–O and Cr–O"}, {"frequency_cm-1": 788, "symmetry": "Bg", "relative_intensity": null, "raman_active": true, "kinetic_energy": "O 100%", "motion": "stretches Nb–O and Cr–O"}, {"frequency_cm-1": 805, "symmetry": "Ag", "relative_intensity": null, "raman_active": true, "kinetic_energy": "O 100%", "motion": "stretches Nb–O and Cr–O"}]}, "structure": {"cell": {"a": 5.403, "b": 5.518, "c": 9.39, "beta": 124.93}, "sites": [["Ca", "4e", 0.2382, 0.0462, 0.7486], ["Cr", "2a", 0, 0, 0], ["Nb", "2d", 0.5, 0, 0.5], ["O", "4e", 0.1634, 0.2069, 0.4573], ["O", "4e", 0.2494, 0.7084, 0.4551], ["O", "4e", 0.3339, 0.0234, 0.25]], "relaxed_in": "r²SCAN+U (U = 1 eV on Cr)", "starting_structure": "a calculated one from the Open Quantum Materials Database"}, "ground_state": {"method": "r²SCAN+U", "program": "dft", "energy_above_hull_meV_per_atom": 0, "magnetic_order": "antiferromagnetic"}, "notes_on_the_results": {"notes": ["The second strongest line, at 542 cm⁻¹, is 92% as strong as the strongest, so a small error could make them change places.", "The Born charges, as means over directions and each element's atoms, are 2.45 for Ca, 3.88 for Cr, 7.29 for Nb and −2.68 for O."]}, "run_times": {"this_property": ["r²SCAN+U finite-difference Γ-point phonons with their ground state (20 atoms, 72 k-points, spin-polarised): 26 min on 16 vCPUs (AMD EPYC).", "r²SCAN+U single point with Berry-phase polarisation, 31 runs (20 atoms, 144 k-points, spin-polarised): 86 s to 2.4 min each on 16 vCPUs, summing to 58 min.", "HSE06 single point (20 atoms, 24 k-points, spin-polarised): 33 s on 16 vCPUs (AMD EPYC).", "HSE06 DFPT permittivity and Born charges with their ground state (20 atoms, 24 k-points, spin-polarised): 11 min on 32 vCPUs (AMD EPYC).", "Together these used 29 vCPU-hours."]}}